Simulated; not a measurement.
{"material": "amorphous Ta₀.₉Nb₀.₁O₂.₁₄N₀.₂₄ on monolayer WSe₂", "family": "amorphous insulators on monolayer channels", "design": {"channel": "WSe2", "host": "Ta", "guest": "Nb", "share": 0.1, "nitrogen": 0.1}, "what": "band alignment of amorphous Ta₀.₉Nb₀.₁O₂.₁₄N₀.₂₄ and monolayer WSe₂, as the mean of 16 stacks", "method": "A stack is periodic, with one perfect trigonal prismatic sheet of 12 formula units between the two faces of a film of the insulator. The film was melted and quenched alone by the learned potential PET-MAD, with every mass set to 25 u, and four hydrogens on each face, which extra anions balance (two H₂O in an oxide). Restraints kept it within 21 Å, the anions apart, and each hydrogen on an anion near its face. That potential, with D3's dispersion, laid the sheet on the film and set the stack's height. Then r²SCAN+rVV10 relaxed its atoms for up to about eight steps at Γ, and r²SCAN at one other k-point lined up the sheet and the film's middle by the potentials at their atoms. The insulator's edges are medians over 6 cells of the glass alone, which PET-MAD quenched and r²SCAN relaxed. They are from PBE0 with 1/ε∞ of exact exchange, in one snapshot of PET-MAD's zero-point and 300 K vibrations. The sheet is cut from the 2H crystal, as r²SCAN+rVV10 relaxes that. Its edges are the free sheet's in HSE06, each moved as spin–orbit coupling moves r²SCAN's. The code is our DFT code, but for the crystal, the spin–orbit shifts and the glass's ε∞, which are VASP's. The optical permittivity is from r²SCAN in VASP.", "check_against_measurements": {"summary": "This method failed its check, against 20 barriers for holes by photoemission on MoS₂ and WS₂ of one or more layers. A change of insulator was 1.31 eV off (root mean square), where 0.5 was allowed and predicting no change gives 1.28. The values were 1.0 eV off, and the worst, one each of TiO₂ and ZnO, 2.5 eV. Three changes of channel on silica were 0.95 eV off, against 0.57. Six conduction edges by internal photoemission were from 0.4 eV too low to 1.4 eV too high. These figures are from before hydrogen was tethered to the anions in the melt. The channel's gap, which the barrier for electrons subtracts, is unchecked, as are the density, the permittivity and the bonds.", "properties": {}}, "caveats": ["The barriers rest on the dipoles of the film's faces, which the potential and the assumed amount of hydrogen set, and the standard errors leave that out. The potential feels no long-range field, and nothing keeps a film unpolarised. So a stack's barriers are for the film's middle, between faces whose own can differ by 2 eV. An insulator that is grown on a sheet may meet it quite differently, and its screening of the sheet's gap isn't included.", "A stack has a gap if r²SCAN gives it over 0.3 eV at its one k-point. The others are averaged in, and the mean is unsound if they are the majority.", "By our own rule, a cell is partly crystallised if its cations' strongest Bragg peak is over half a perfect crystal's. Glassy ones have 0.15 to 0.4 of it, and some lie between.", "The hybrid's gaps of these glasses can miss those of real films by about 2 eV either way. Silica's is 9.9 eV against a measured 8.9 (Afanas'ev and Stesmans, 2000).", "The quick quench leaves defects in some films, such as molecules of water, or silicon with under four anions."], "percent_of_stacks_with_a_gap": 87.5, "channel_gap_ev": 1.763, "values": {"electron_barrier_ev": 0.077, "hole_barrier_ev": 2.743, "insulator_gap_ev": 4.583, "density_g_cm3": 6.712, "optical_permittivity": 4.396}, "standard_errors_of_sampling": {"electron_barrier_ev": 0.135, "hole_barrier_ev": 0.127, "insulator_gap_ev": 0.073, "density_g_cm3": 0.164, "optical_permittivity": 0.099}, "standard_deviation_between_stacks_ev": 0.391, "with_the_glass_edges_from": {"r2scan": {"electron_barrier_ev": -0.489, "hole_barrier_ev": 2.117}, "hse06": {"electron_barrier_ev": -0.115, "hole_barrier_ev": 2.662}, "dielectric_dependent_pbe0_at_rest": {"electron_barrier_ev": 0.165, "hole_barrier_ev": 2.902}}, "partly_crystallised_but_counted_with_the_rest": {"stacks": "0 of 16", "cells_of_the_glass": "0 of 6"}, "estimate_for_four_sheets": {"how": "No such stack was calculated. Four free sheets' edges are placed by the potentials at their outermost sheet's atoms, in the monolayer's line-up. They are from a 6×6 k-mesh, which can widen the gap by about 0.1 eV.", "electron_barrier_ev": 0.193, "hole_barrier_ev": 2.8, "channel_gap_ev": 1.59}, "definitions": "The barrier for holes is the channel's valence edge less the insulator's, and that for electrons is the insulator's conduction edge less the channel's. By our own rule, the glass's valence edge passes over one filled level for every 20 anions, which in oxides usually puts it 0.2 to 0.7 eV under the highest, and with nitrogen can put it further. Its conduction edge passes over up to as many empty levels that are spread over fewer than ten atoms.", "run_times": ["r²SCAN and HSE06 on the channel in our DFT code, 2 runs (3 to 12 atoms): 24 to 45 s each on 16 vCPUs (AMD EPYC, Intel Xeon).", "melt, quench and vibrations of the glass with PET-MAD, 6 runs (98 atoms): 1,876 to 2,404 s each on 4 vCPUs (AMD EPYC).", "r²SCAN relaxation of the glass in our DFT code, 6 runs (98 atoms): 237 to 510 s each on 16 vCPUs (AMD EPYC, Intel Xeon).", "levels of the glass in our DFT code, once with HSE06 and twice with dielectric-dependent PBE0, 6 runs (98 atoms): 251 to 741 s each on 16 vCPUs (AMD EPYC, Intel Xeon).", "melt and quench of the film with PET-MAD, 16 runs (130 atoms): 997 to 2,521 s each on 4 vCPUs (AMD EPYC, Intel Xeon).", "relaxation of the sheet on the film with PET-MAD and D3, 16 runs (166 atoms): 310 to 931 s each on 4 vCPUs (AMD EPYC, Intel Xeon).", "r²SCAN+rVV10 relaxation of the stack in our DFT code, 16 runs (166 atoms): 125 to 437 s each on 16 vCPUs (AMD EPYC, Intel Xeon)."]}